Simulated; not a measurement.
{"formula": "CuScTe2", "space_group": "C2/m", "property": "refractive index and optical absorption", "method": {"name": "r²SCAN+rVV10 by independent particles, moved to HSE06's gap, without excitons, local fields, phonons or spin–orbit coupling", "program": "dft", "known_error": "In our tests on 54 crystals with direct gaps over 1.2 eV, it missed the refractive index measured below the gap by 3% on average, while Abbe numbers were about a quarter too high, and absorption near the edge was often only half the measured."}, "notes": ["If p, d or f levels of Te form a band edge, spin–orbit coupling mixes them, which can brighten a weak or forbidden transition, though not one that parity forbids, and can shrink the spread between polarisations.", "The onsets share the error of HSE06's gap. In our tests on 80 compounds of Cu or Ag, HSE06 missed the measured gap by 0.35 eV on average, and was usually too narrow.", "The remaining notes are on the crystal's structure and ground state.", "The ground state's two gaps alone don't show whether spin–orbit coupling has inverted the bands.", "r²SCAN+rVV10 puts Cu's and Ag's filled d levels too high, so such a compound's gap is typically 0.6 to 1.1 eV too narrow, and can close.", "With spin–orbit coupling a gap in r²SCAN+rVV10 is usually too narrow, unless the bands are inverted, so it needn't be nearer the real one than the gap without."], "caution": "Some of these results are doubtful; see the notes after them.", "values": {"refractive_index_at_long_wavelengths": 3.55, "electronic_permittivity": 12.6, "refractive_index_at_589_nm": 4.08, "refractive_index_at_589_nm_by_polarisation": {"at 49° from c": 3.52, "at 22° from a": 4.3, "along b": 4.4}, "birefringence_at_long_wavelengths": 0.085, "birefringence_at_589_nm": 0.884, "abbe_number": null, "onset_of_direct_absorption_at_1_per_μm_eV": 1.26, "onset_above_band_gap_eV": 0.54, "onset_of_direct_absorption_at_10_per_μm_eV": 1.6, "direct_absorption_at_589_nm_per_μm": 35, "efficiency_of_an_ideal_solar_cell_0.5_μm_thick_by_direct_absorption_percent": 16.7}, "structure": {"cell": {"a": 15.099, "b": 4.141, "c": 7.174, "beta": 116.93}, "sites": [["Cu", "4i", 0.0642, 0, 0.4122], ["Sc", "4i", 0.2606, 0, 0.2764], ["Te", "4i", 0.1276, 0, 0.8107], ["Te", "4i", 0.3795, 0, 0.7236]], "relaxed_in": "r²SCAN+rVV10", "starting_structure": "a calculated one, made by putting other elements into a structure from the Materials Project or the Crystallography Open Database and relaxing it with the learned potential PET-OMat"}, "ground_state": {"method": "r²SCAN+rVV10", "program": "dft", "energy_above_hull_meV_per_atom": 14, "magnetic_order": "none"}, "notes_on_the_results": {"notes": ["Every transition is moved up by 0.44 eV, which makes the least direct gap 0.88 eV, as in HSE06. The band gap in HSE06 is 0.73 eV, and without phonons nothing is absorbed between the two.", "The transition across r²SCAN+rVV10's least direct gap, at Γ, is forbidden or nearly so: its Kane energy 2|p|²/m is under 0.01 eV. The first transition at that point whose mean Kane energy is 1 eV or more lies 0.57 eV higher.", "Direct absorption that is under 1 per μm, but can still matter in a thick piece, begins at the least direct gap of 0.88 eV.", "Some polarisation reaches 1 per μm at 1.13 eV, and at 1.34 eV all of them do, a spread of 0.22 eV. The first polarisation lies nearly perpendicular to the bc plane and the last at 26° from c, 61° apart.", "Up to 8 eV, the mean ε₂, smoothed by 0.1 eV, has peaks of 13 at 2.2 eV, 13 at 3.5 eV and 8.1 at 6.2 eV.", "Light of 589 nm lies above the direct gap, so the index there is the real part of a complex one, which we haven't tested and which can change fast with the wavelength. The mean index doesn't rise from 656 nm to 486, where it is 4.30 and 3.32, so it has no Abbe number.", "Sunlight (AM1.5G) offers 59.2 mA/cm² above the band gap of 0.73 eV, of which a film 500 nm thick on a mirror, with no reflection at its front, absorbs 41.4 by direct transitions. With only the radiative loss of a perfect absorber with that gap, a film's efficiency would be 16.7%.", "Spin–orbit coupling, which is left out, narrows the least direct gap by 0.25 eV, and may move the onsets by as much. A solar cell's efficiency could be far from this one.", "The remaining notes are on the crystal's structure and ground state.", "Another structure of this formula, one built by analogy with a form of AgScS₂, in space group R3m, lies 6 meV per atom below the crystal."]}, "run_times": {"this_property": ["HSE06 single point with band energies, 2 runs (8 atoms, 80 k-points): 17 s (bands at 3 k-points) and 21 s (bands at 5 k-points) on 16 vCPUs (AMD EPYC).", "HSE06 single point (8 atoms, 80 k-points): 50 s on 16 vCPUs (AMD EPYC).", "r²SCAN+rVV10 single point with independent-particle optics (8 atoms, 200 k-points, 100-point k-mesh for the optics, 109 bands, k·p interpolation between the k-points): 50 s on 4 vCPUs (AMD EPYC).", "r²SCAN+rVV10 single point with independent-particle optics (8 atoms, 200 k-points, 1 k-point for the optics, 21 empty bands): 38 s on 4 vCPUs (AMD EPYC).", "Together these used 29 vCPU-minutes."]}}